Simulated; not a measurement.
{"formula": "Ca2Ga3Al4Ge", "space_group": "P-4m2", "property": "electric field gradients and quadrupole couplings", "method": {"name": "r²SCAN", "program": "dft", "known_error": "In our tests on 74 crystals, 83 quadrupole couplings of various elements lay typically 10% from the measured ones, and within 25% four times in five, though small ones can be far off."}, "notes": ["The gradients are for atoms at rest. Vzz is the tensor's principal value of largest size. A coupling is the size of eQVzz/h, for the isotope's tabulated quadrupole moment Q (Stone, IAEA, INDC(NDS)-0833, 2021). A site's number counts its element's sites in the structure's order."], "caution": "Some of these results are doubtful; see the notes after them.", "values": {"sites": {"Ca": {"Vzz_1e21_V_per_m2": 0.64, "asymmetry": 0.58, "isotope": "43Ca", "quadrupole_coupling_size_MHz": 0.627, "highest_NQR_line_MHz": 0.13}, "Ga1": {"Vzz_1e21_V_per_m2": -6.87, "asymmetry": 0.0, "isotope": "69Ga", "quadrupole_coupling_size_MHz": 28.4, "highest_NQR_line_MHz": 14.2}, "Ga2": {"Vzz_1e21_V_per_m2": -2.15, "asymmetry": 0.03, "isotope": "69Ga", "quadrupole_coupling_size_MHz": 8.89, "highest_NQR_line_MHz": 4.45}, "Al1": {"Vzz_1e21_V_per_m2": -1.31, "asymmetry": 0.0, "Vzz_axis": "along c", "isotope": "27Al", "quadrupole_coupling_size_MHz": 4.65, "highest_NQR_line_MHz": 1.39}, "Al2": {"Vzz_1e21_V_per_m2": -1.45, "asymmetry": 0.0, "Vzz_axis": "along c", "isotope": "27Al", "quadrupole_coupling_size_MHz": 5.15, "highest_NQR_line_MHz": 1.55}, "Al3": {"Vzz_1e21_V_per_m2": 1.41, "asymmetry": 0.77, "Vzz_axis": "at right angles to c", "isotope": "27Al", "quadrupole_coupling_size_MHz": 5.0, "highest_NQR_line_MHz": 1.37}, "Ge": {"Vzz_1e21_V_per_m2": -7.86, "asymmetry": 0.0, "isotope": "73Ge", "quadrupole_coupling_size_MHz": 37.2, "highest_NQR_line_MHz": 6.21}}}, "structure": {"cell": {"a": 4.386, "c": 10.568}, "sites": [["Ca", "2g", 0, 0.5, 0.2453], ["Ga", "1a", 0, 0, 0], ["Ga", "2g", 0, 0.5, 0.6362], ["Al", "1c", 0.5, 0.5, 0.5], ["Al", "1d", 0, 0, 0.5], ["Al", "2g", 0, 0.5, 0.8705], ["Ge", "1b", 0.5, 0.5, 0]], "relaxed_in": "r²SCAN", "starting_structure": "a calculated one from the Alexandria database"}, "ground_state": {"method": "r²SCAN", "program": "dft", "energy_above_hull_meV_per_atom": 94, "magnetic_order": "none"}, "notes_on_the_results": {"notes": ["By Löwdin's projections, Al1's p orbital along the axis of Vzz holds 0.75 electrons, and the two across it 0.62 each on average; Al2's p orbital along the axis of Vzz holds 0.76 electrons, and the two across it 0.62 each on average; Al3's p orbital along the axis of Vzz holds 0.66 electrons, and the two across it 0.74 each on average. These counts move charge from anions to cations, so they compare only between sites with like neighbours, and to about 0.03 electron. In our tests an imbalance of under 0.2 electron followed the gradient poorly.", "At Ca, Ga1, Ga2 and Ge, a coarser mesh of k-points may change the gradient by up to a quarter, or by 0.04 × 10²¹ V/m² where it is small."]}, "run_times": {"this_property": ["r²SCAN single point with electric field gradients, 2 runs (10 atoms): 11 s (968 k-points) and 22 s (1,960 k-points) on 16 vCPUs (AMD EPYC).", "r²SCAN single point (10 atoms, 432 k-points): 26 s on 4 vCPUs (AMD EPYC).", "Together these used 11 vCPU-minutes."]}}